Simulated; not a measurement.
{"formula": "Ni4GeSi3", "space_group": "P2_1/m", "property": "dilute substitutional solute", "of": {"solute": "Se"}, "method": {"name": "r²SCAN supercell, relaxed in a fixed cell and corrected for its strain", "program": "dft", "known_error": "In pure non-magnetic metals, plain r²SCAN missed 22 measured heats of solution by 0.13 eV on average and up to 0.5, 32 changes of volume by 0.6 Å³ and up to 3.8, with transition metals' the worst, and 18 bindings with a vacancy by 0.07 eV and up to 0.2, and all three heats at saturation were 0.3 to 0.7 eV too high; no compound was checked."}, "notes": ["One atom of Se took the place of one of Ge or Si or Ni in a supercell of 96 atoms that repeats every 10.4 Å, and the atoms were relaxed in the fixed cell. Each of eight unlike sites was calculated.", "No site between the atoms was calculated. Each relaxation kept its starting symmetry, so a lower form with less would have been missed. Zero-point motion and the entropy of vibrations are left out.", "An element's sites are numbered in the order in which the structure lists them."], "values": {"replaces": "Ge", "heat_of_solution_from_its_element_eV": 0.89, "chemical_potential_of_the_replaced_atom_for_that_heat_from_its_element_eV": 0.0, "heat_of_solution_at_saturation_eV": 1.51, "change_of_volume_Å3_per_solute_atom": 3.1}, "structure": {"cell": {"a": 5.175, "b": 3.358, "c": 11.275, "beta": 90.07}, "sites": [["Ni", "2e", 0.0057, 0.25, 0.0925], ["Ni", "2e", 0.0125, 0.25, 0.592], ["Ni", "2e", 0.4964, 0.25, 0.6533], ["Ni", "2e", 0.5126, 0.25, 0.1521], ["Ge", "2e", 0.1838, 0.25, 0.2921], ["Si", "2e", 0.183, 0.25, 0.7939], ["Si", "2e", 0.6801, 0.25, 0.9586], ["Si", "2e", 0.6818, 0.25, 0.4604]], "relaxed_in": "r²SCAN", "starting_structure": "an ordered model of a disordered alloy, made by putting other elements into a structure from the Materials Project or the Crystallography Open Database and relaxing it with the learned potential PET-OMat"}, "ground_state": {"method": "r²SCAN", "program": "dft", "energy_above_hull_meV_per_atom": 23, "magnetic_order": "none"}, "notes_on_the_results": {"notes": ["Its heat of solution on Ge is 0.89 eV, counted from trigonal Se (space group P3_121). That is for the growth of the host that favours the solute most, with a chemical potential, counted from the element at 0 K, of 0.00 eV for Ge, in equilibrium with solid Ni₂Si from the Materials Project and solid NiSi from the Materials Project. It would be 0.91 eV on Si1, 1.04 eV on Si2, 1.07 eV on Si3, 3.09 eV on Ni3, 3.36 eV on Ni4, 3.51 eV on Ni1 and 3.68 eV on Ni2, in the growth that favours each. At saturation the heat on Ge is 1.51 eV, with chemical potentials, counted from the elements at 0 K, of −0.62 eV for Se and 0.00 eV for Ge, in equilibrium with solid Ni₂Si from the Materials Project, solid NiSi from the Materials Project and solid SiSe₂ from the Materials Project. The higher that is, the less dissolves. The host lies 23 meV per atom above its competing phases, which set the chemical potentials. Its own atoms' are on average that much higher, and one element's may be several times that, which would shift the heats.", "Relaxing moves the nearest atoms: 6 Ni by 0.01 Å outwards on average; 2 Si by 0.08 Å outwards on average. By the cell's stress and the host's bulk modulus, each atom of Se would swell the crystal by 3.1 Å³, or 25% of a mean atom's volume. No moment was put on the solute."]}, "run_times": {"this_property": ["Choice of a supercell: 2 s on 16 vCPUs (Intel Xeon).", "r²SCAN single point, 19 runs: from 26 s (16 atoms, 864 k-points) to 12 min (96 atoms, 144 k-points) on 16 vCPUs (AMD EPYC), summing to 1.8 h.", "r²SCAN relaxation in a fixed cell, 16 runs (96 atoms, 3×3×3 k-mesh): from 2.5 min (4 steps) to 5.6 min (7 steps) on 16 vCPUs (AMD EPYC), summing to 55 min.", "Together these used 44 vCPU-hours.", "Its runs, timed or not, include those on the perfect crystal, but not any shared ones behind its elements' energies and its competing phases."]}}